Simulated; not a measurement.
{"property": "XPS core-level shifts at a defect", "host": "monoclinic HfO₂", "formula": "HfO2", "space_group": "P2_1/c", "defect": "an interstitial Ru", "symbol": "Ru_i(0)", "charge": 0, "series": ["Core-level shifts of Ru in monoclinic HfO₂", "Core-level shifts of the host's atoms around an interstitial guest in monoclinic HfO₂"], "method": "Every value is calculated by DFT, and not measured, in the plane-wave PAW program VASP 6.6.1. The cell has 144 sites, on a lattice from r²SCAN in our DFT code, with one mean-value k-point, a cutoff of 410 eV and the PAW files Hf_sv_GW, O and Ru_pv. The start is the lowest state of this charge in an earlier search of many sites, shapes and spins, in r²SCAN and HSE06. Its relaxation is in the meta-GGA r²SCAN, as a closed shell. That state's bonds, charges and core levels are used to choose at most three atoms, within 5.5 Å of the defect. On that structure, r²SCAN, the screened hybrid HSE06 and the GGA PBEsol give each one's binding energy as the difference of two total energies (ΔSCF), without and with a whole core hole. Its electron leaves the cell, the valence electrons relax, and the atoms and the other core electrons are held. The hole has no spin, and there is no spin–orbit coupling. Such an energy holds a constant of the PAW file, so only its shift is given, from a reference in the same supercell. Our own code aligns each cell with the perfect one by its far atoms' core levels, and takes out the potential of a charged defect's images, as Kumagai and Oba's point charges (Phys. Rev. B 89, 195205) in the crystal's calculated static permittivity. Bader charges are from critic2, with the smooth valence density summed in the whole density's basins, so they can differ from all-electron ones. The warm-ups start from neutral atoms' density, which in a charged cell draws a harmless warning from VASP's mixer (BRMIX).", "definitions": "A positive shift is to a higher binding energy. It's that between two peaks of one sample, with one Fermi level, in the limit of few defects. A defect that moves the Fermi level also moves all the peaks together, which isn't counted. A charged defect's own potential is counted, with no screening by free carriers or by a nearby defect of the other sign. The initial-state part is from the Kohn–Sham core level in the ground state, and the screening part is the rest, which is negative where the electrons screen the hole better than at the reference. The final state is the one that an SCF with a closed shell reached, and there are no satellites, widths or intensities. Few atoms lie beside a dilute defect, so a shift doesn't show that its peak could be seen. A small v is a vacancy.", "lab_check": "This method missed its lab check, whose mark was a mean miss of 25%. On 36 shifts of a host's atom with one or two known bonds changed, r²SCAN's mean miss was 0.63 eV, or 56% of the measured shifts' mean size (59% in HSE06 and 52% in PBEsol). Of the 34 that were measured at 0.3 eV or more, it gave 33 the right sign and 1 almost no shift, but it gave the smaller shift of Si–H in silicon the wrong sign. All are lines of O, C, Si, Ge or As, so no metal's line was checked, and none was measured at a lone defect in a bulk crystal. They are of the same bond at a surface, at an interface or in a film, where its strain, screening and charge differ. Our shift was too large in 13 of the 14 where our defect was charged (mostly O–H), and too small in 15 of the 22 where it was neutral. On 6 shifts between two forms of a guest, mostly in heavily doped or implanted samples, r²SCAN's mean miss was 2.55 eV (89%), with every sign right. Most of that miss is from two shifts in SiO₂ between forms of opposite charge, which it made about 2.5 times too large.", "known_error": "In our tests in r²SCAN, a cell about twice as large moved 35 shifts at 16 charged defects by a mean 0.02 eV (1.5% of their mean size) and at most 0.08, and 12 shifts at 6 neutral ones by a mean 0.04 eV (6%) and at most 0.15, at a deep defect in silicon. A cutoff of 600 eV with harder PAW files for the light elements moved 20 shifts by a mean 0.01 eV (0.7%). Like atoms' core levels in the perfect cells differ by up to 0.04 eV, and mostly by under 0.01, so a shift of under 0.1 eV means little. Searching 47 defects again, with three times the random moves, found a state that was over 0.1 eV lower at 5 of their 154 stable charges (3%), all in oxides.", "notes": ["In our tests on a few gas molecules, this PAW file for Hf, with its frozen core, made Hf 4f shifts from the HfO₂ molecule's line about 0.3 eV (19%) larger than all-electron ΔSCF's in PySCF."], "lines": [{"line": "Ru 3d", "atom": "Ru1", "which": "the defect's own Ru", "neighbours_in_r²SCAN": "4 O at 2.08 to 2.11 Å and 3 Hf at 2.46 to 2.84 Å", "Bader_charge_in_r²SCAN_e": 0.25, "against": "the line of Ru_Hf(-2) in the same crystal", "shift_eV": {"r²SCAN": -0.86, "HSE06": -1.15, "PBEsol": -0.59}, "agreement_between_methods": "The three methods agree on the sign. They span 0.56 eV, or 65% of their mean size.", "parts_in_r²SCAN_eV": {"initial_state": -0.25, "screening": -0.61}, "alignment_and_images_included_in_r²SCAN_eV": 0.55, "reference_sites_in_r²SCAN": [{"neighbours": "6 O at 2.03 to 2.34 Å", "Bader_charge_e": 1.18}]}, {"line": "Hf 4f", "atom": "Hf6", "which": "the Hf whose bonds the defect changes most, or one of several such, which is on or near a site of its own, 2.5 Å from the nearest part of the defect", "neighbours_in_r²SCAN": "7 O at 2.13 to 2.26 Å and 1 Ru at 2.46 Å", "Bader_charge_in_r²SCAN_e": 2.5, "against": "the line of Hf in the perfect crystal", "note": "With the hole the far atoms feel only part of the charge that they do of a hole in the perfect crystal (62% in r²SCAN, 63% in HSE06 and 62% in PBEsol). So some charge may have fallen towards that hole, or another final state may lie close by, and this shift is less sure.", "shift_eV": {"r²SCAN": -0.7, "HSE06": -0.71, "PBEsol": -0.62}, "agreement_between_methods": "The three methods agree on the sign. They span 0.09 eV, or 13% of their mean size.", "parts_in_r²SCAN_eV": {"initial_state": -0.28, "screening": -0.42}, "alignment_and_images_included_in_r²SCAN_eV": 0.15, "reference_sites_in_r²SCAN": [{"neighbours": "7 O at 2.04 to 2.25 Å", "Bader_charge_e": 2.65}]}, {"line": "O 1s", "atom": "O2", "which": "the O whose bonds the defect changes most, or one of several such, which is on or near a site of its own, 2.1 Å from the nearest part of the defect", "neighbours_in_r²SCAN": "1 Ru at 2.08 Å and 3 Hf at 2.08 to 2.21 Å", "Bader_charge_in_r²SCAN_e": -1.26, "against": "the line of O on the same kind of site in the perfect crystal", "shift_eV": {"r²SCAN": 0.45, "HSE06": 0.45, "PBEsol": 0.54}, "shift_from_the_mean_line_of_all_its_sites_eV": {"r²SCAN": 0.21, "HSE06": 0.19, "PBEsol": 0.3}, "agreement_between_methods": "The three methods agree on the sign. They span 0.09 eV, or 19% of their mean size.", "parts_in_r²SCAN_eV": {"initial_state": 0.66, "screening": -0.21}, "alignment_and_images_included_in_r²SCAN_eV": 0.15, "reference_sites_in_r²SCAN": [{"share": 0.5, "neighbours": "4 Hf at 2.14 to 2.25 Å", "Bader_charge_e": -1.35, "shift_from_the_mean_eV": 0.24}, {"is_this_atom's": true, "share": 0.5, "neighbours": "3 Hf at 2.04 to 2.14 Å", "Bader_charge_e": -1.29, "shift_from_the_mean_eV": -0.24}]}], "structure_in_r²SCAN": {"shape": "One Ru lies between the sites, with 4 O at 2.08 to 2.11 Å and 3 Hf at 2.46 to 2.84 Å.", "largest_force_eV_per_Å": 0.03, "triplet_above_the_closed_shell_at_this_structure_and_k_point_eV": 1.66, "nearest_and_most_shifted_atoms": {"columns": "atom, x, y and z (Å from the defect's middle), Bader charge (e), and initial-state shift (eV; Hf 4f, O 1s and Ru 3d) from its own site in the perfect crystal, or for one of the defect's own atoms from its reference", "rows": ["Ru1 0.000 0.000 0.000 +0.25 -0.25", "O2 0.661 -1.761 -0.898 -1.26 +0.66", "O3 0.085 1.033 -1.820 -1.27 +0.58", "O4 -0.015 -0.850 1.915 -1.27 +0.59", "O5 -0.492 1.845 0.910 -1.27 +0.66", "Hf6 1.905 -0.058 -1.559 +2.50 -0.28", "Hf7 -1.811 0.289 1.692 +2.53 -0.17", "O8 -2.427 -1.193 0.209 -1.34 -0.09", "Hf9 1.311 -2.273 1.091 +2.60 +0.06", "O10 2.518 1.432 -0.103 -1.35 -0.15", "Hf11 -1.224 2.481 -1.014 +2.62 +0.15", "Hf12 -1.195 -2.688 -1.029 +2.61 +0.03", "O13 -2.839 1.377 -0.016 -1.36 -0.03", "O14 2.952 -1.161 0.117 -1.36 -0.06", "O15 -1.832 -1.226 -2.442 -1.36 +0.03", "Hf16 1.301 2.903 1.120 +2.64 +0.09", "O17 -2.761 -1.230 2.828 -1.34 +0.17", "Hf18 4.001 2.518 -1.055 +2.64 -0.18"]}, "references": {"Ru_Hf(-2)": "One Ru lies 0.32 Å from a 7-fold site of Hf, with 6 O at 2.03 to 2.34 Å."}, "primitive_cell_Å": ["5.1136 0.0000 -0.0068", "0.0000 5.1816 0.0000", "-0.8647 0.0000 5.2237"], "supercell_matrix": [[-1, 2, -1], [1, 2, 1], [2, -1, -1]], "nearest_image_Å": 12.4}, "run_times": ["r²SCAN relaxation in VASP, with core levels and a triplet's single point, 2 runs (144 to 145 atoms): 604 to 2,064 s each on 16 vCPUs (AMD EPYC).", "r²SCAN relaxation of the perfect cell in VASP, with core levels and Bader charges (144 atoms): 341 s on 16 vCPUs (AMD EPYC).", "r²SCAN single point in VASP, and its Bader charges in critic2, 3 runs (144 to 145 atoms): 239 to 526 s each on 16 vCPUs (AMD EPYC, Intel Xeon).", "r²SCAN single points without a core hole and with each, in VASP, from a semilocal warm-up, 4 runs (144 to 145 atoms): 580 to 1,889 s each on 16 vCPUs (AMD EPYC).", "HSE06 single point without a core hole, in VASP, from a semilocal warm-up, 3 runs (144 to 145 atoms): 1,096 to 1,795 s each on 16 vCPUs (AMD EPYC, Intel Xeon).", "HSE06 single point with a core hole, in VASP, from a semilocal warm-up, 7 runs (144 to 145 atoms): 1,129 to 2,115 s each on 16 vCPUs (AMD EPYC, Intel Xeon).", "PBEsol single points without a core hole and with each, in VASP, from a semilocal warm-up, 4 runs (144 to 145 atoms): 349 to 796 s each on 16 vCPUs (AMD EPYC, Intel Xeon).", "PBEsol single point without a core hole, in VASP, from a semilocal warm-up (144 atoms): 222 s on 16 vCPUs (AMD EPYC)."]}